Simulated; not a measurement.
{"formula": "TiCu7Al5", "space_group": "Imm2", "property": "relaxed structure and formation energy", "method": {"name": "r²SCAN", "program": "dft", "known_error": "On alloys and other crystals with few anions or none in our tests, it missed measured formation enthalpies by 0.05 eV per atom and volumes by 1.5% on average. Its competing phases and elements may have used any of our builds. Put on one zero, their energies agreed within 0.13 meV per atom in nine of ten, but about one magnetic run in fifty ended in another state."}, "notes": ["A learned potential took the relaxation's first steps, and DFT finished it. No distortion of lower symmetry was looked for, except any that an order of spins or orbitals brings, so the crystal may be unstable against one.", "The hull is built from a list of measured and predicted phases of these elements, in the same method. Most of those were relaxed by a learned potential and then loosely by DFT, which in a few left the potential's cell as it was.", "In our tests the cohesive energies of 22 transition metals missed by 0.4 eV per atom on average, and a compound carries its elements' errors in proportion.", "The states at the Fermi level are averaged over about 0.1 eV.", "A label such as Cu1 counts that element's sites, in the structure's order.", "The formation energy is relative to ω-Ti (lower in r²SCAN than its usual form), fcc Cu and fcc Al.", "Our list of phases has no other structure of this formula, so none was compared."], "structure": {"cell": {"a": 4.876, "b": 8.389, "c": 8.428}, "sites": [["Ti", "2a", 0, 0, 0], ["Cu", "2b", 0, 0.5, 0.2976], ["Cu", "4d", 0, 0.2726, 0.5002], ["Cu", "8e", 0.2493, 0.2526, 0.7532], ["Al", "2a", 0, 0, 0.3465], ["Al", "2a", 0, 0, 0.6658], ["Al", "2b", 0, 0.5, 0.687], ["Al", "4d", 0, 0.34, 0.0069]], "relaxed_in": "r²SCAN", "before_relaxation": {"source": "a guess, made by putting other elements into another crystal's structure, and relaxing or resizing it with learned potentials", "space_group": "Imm2", "cell": {"a": 4.893, "b": 8.375, "c": 8.431}, "sites": [["Ti", "2a", 0, 0, 0], ["Cu", "2b", 0, 0.5, 0.3111], ["Cu", "4d", 0, 0.2648, 0.5032], ["Cu", "8e", 0.2489, 0.252, 0.7554], ["Al", "2a", 0, 0, 0.3451], ["Al", "2a", 0, 0, 0.6667], ["Al", "2b", 0, 0.5, 0.681], ["Al", "4d", 0, 0.3412, 0.0092]]}}, "values": {"formation_energy_eV_per_atom": -0.257, "energy_above_hull_meV_per_atom": 33, "cohesive_energy_eV_per_atom": 4.1, "band_gap_eV": 0.0, "states_at_fermi_level_per_eV_per_atom": 0.31, "unenhanced_sommerfeld_coefficient_mJ_per_K2_per_mol_of_atoms": 0.74, "density_g_per_cm3": 6.05, "volume_Å3_per_atom": 13.26, "magnetic_order": "none", "dimensions_of_bonding": 3, "is_polar": true, "nearest_neighbours_Å": {"Cu–Cu": 2.42, "Cu–Al": 2.47, "Ti–Al": 2.82}, "neighbours": {"Ti": "6 Al at 2.82 to 2.92 Å and 14 Cu at 2.98 to 3.22 Å", "Cu1": "6 Cu (4 at 2.47 and 2 at 2.56 Å), 4 Al (2 at 2.68 and 2 at 2.79 Å) and 2 Ti at 2.98 Å", "Cu2 and Cu3": "5 Cu at 2.42 to 2.56 Å, 5 Al at 2.47 to 2.68 Å and 2 Ti at 3.10 to 3.22 Å [distorted icosahedron]", "Al1": "6 Cu (4 at 2.53 and 2 at 2.63 Å), 7 Al (1 at 2.69, 2 at 2.78 and 4 at 3.09 Å) and 1 Ti at 2.92 Å", "Al2": "8 Cu (4 at 2.55 and 4 at 2.68 Å), 5 Al (1 at 2.69 and 4 at 3.09 Å) and 1 Ti at 2.82 Å", "Al3": "6 Cu at 2.47 Å, 4 Al (2 at 2.78 and 2 at 3.01 Å) and 2 Ti at 2.90 Å", "Al4": "7 Cu at 2.53 to 2.79 Å, 6 Al (1 at 2.68, 1 at 3.01 and 4 at 3.09 Å) and 1 Ti at 2.85 Å"}, "lowest_mixture_of_other_formulas": [{"formula": "TiCu6Al6", "space_group": "Immm", "share_of_atoms": 0.552, "formation_energy_eV_per_atom": -0.312, "structure_is_by_analogy": true}, {"formula": "Cu9Al4", "space_group": "P-43m", "share_of_atoms": 0.31, "formation_energy_eV_per_atom": -0.23, "structure_is_from": "the Materials Project"}, {"formula": "Cu2TiAl", "space_group": "Fm-3m", "share_of_atoms": 0.138, "formation_energy_eV_per_atom": -0.337, "structure_is_from": "the Materials Project"}], "energy_above_that_mixture_meV_per_atom": 33}, "notes_on_the_results": {"notes": ["The relaxed crystal is itself among the listed phases, one built by analogy with a form of ZrCu₇Al₅.", "No lower state came from starting with parallel or opposed spins. The first, coarse run had moments, which died in the relaxation."]}, "run_times": {"relaxation_and_ground_state": ["The learned potential PET-MAD, first guess at the structure, which DFT may not use (13 atoms): 11 s on 4 vCPUs (Intel Xeon).", "r²SCAN single point, 6 runs (13 atoms): from 9 s (180 k-points, light settings) to 24 s (180 k-points, spin-polarised, light settings) on 4 vCPUs (AMD EPYC), summing to 1.8 min.", "r²SCAN single point, 4 runs: from 7 s (13 atoms, 500 k-points) to 84 s (26 atoms, 128 k-points, spin-polarised, light settings) on 16 vCPUs, summing to 3.0 min.", "r²SCAN relaxation, 3 runs (13 atoms): from 20 s (500 k-points, 4 steps) to 66 s (256 k-points, spin-polarised, 5 steps) on 16 vCPUs (Intel Xeon), summing to 2.4 min.", "r²SCAN single point with band energies (13 atoms, 256 k-points, bands at 228 k-points): 21 s on 16 vCPUs (Intel Xeon).", "Together these used 99 vCPU-minutes."]}}